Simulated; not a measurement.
{"formula": "ZnInGaO4", "space_group": "R3m", "property": "point defect", "of": {"defect": "interstitial Pt"}, "method": {"name": "DD-RSH-CAM supercell at one k-point, with the atoms relaxed from where r²SCAN left them after a search in PBEsol, and corrected for its size, with r²SCAN's changes of energy in a larger supercell of 175 atoms", "program": "VASP 6.6.1, with our DFT code for the band gap and the permittivities, and pydefect 0.10.1 for the correction", "known_error": "Only four levels of V to Ni in semiconductors were checked, which were 0.5 eV from measured ones on average and up to 1.2; those tests had no larger supercell, no relaxation in the hybrid and no 4d or 5d guest. This method failed a later check on impurities of many sorts, though it would have passed without the cases in Ge. It missed 6 of 24 measured levels, and we allowed at most a fifth. With each missed one put at a band edge, it was off by 19% of the gap on average, and a guess of mid-gap by 28%. That leaves out 82 more, which it hadn't settled or hadn't been run for. Of the 17 in hosts other than Ge it missed 3, and was off by 14%, against that guess's 25%."}, "notes": ["Charges from +4 to +2 were calculated, in a supercell of 63 atoms whose images lie 9.9 Å apart. There, at one mean-value k-point, away from Γ, VASP relaxed 23 defect structures with PBEsol, and then, with r²SCAN, the best at each charge that the defect held. A relaxation stops, often at its first step in the second functional, once it is predicted to gain under 4 meV more in the first or 8 meV in the second, and that gain is counted. One that runs out of steps may have up to 50 meV left. The size correction (after Kumagai and Oba) uses a static permittivity of 9.4 to 13.0 by axis.", "No charge more positive than +4 was calculated, though it may reach one, so a level may be missing. Each charge's spin was chosen at a k-point that splits degenerate levels, and in PBEsol unless another came close there, so a higher one may be the true one. Only its likeliest places were calculated, so a lower one may have been missed. Only the nearest neighbours are listed, so longer bonds may be left out.", "In our tests on nine oxides of Zn, Cd or main-group metals, DD-RSH-CAM's gap was always wider than the measured one, by 0.7 eV on average. So this gap may be too wide, and levels may lie nearer one edge or both than is given.", "Spin–orbit coupling is left out, though it is strong in the 5d shell of Pt, so any level or spin that involves that shell is less sure.", "The remaining notes are on the crystal's structure and ground state.", "The gap of an oxide of Zn, Cd, In or tetravalent Sn in r²SCAN is often half the real one."], "caution": "Some of these results are doubtful; see the notes after them.", "values": {"host_band_gap_eV": 4.47, "stable_charges": null, "transition_levels": [{"charges": "+4/+2", "above_valence_band_eV": 1.88, "below_conduction_band_eV": 2.59}, {"charges": "+2/+1", "above_valence_band_eV": null, "below_conduction_band_eV": null}, {"charges": "+1/0", "above_valence_band_eV": null, "below_conduction_band_eV": null}]}, "structure": {"cell": {"a": 3.311, "c": 25.764}, "sites": [["Zn", "3a", 0, 0, 0], ["In", "3a", 0, 0, 0.2157], ["Ga", "3a", 0, 0, 0.4316], ["O", "3a", 0, 0, 0.0977], ["O", "3a", 0, 0, 0.3553], ["O", "3a", 0, 0, 0.5074], ["O", "3a", 0, 0, 0.9235]], "relaxed_in": "r²SCAN", "starting_structure": "a calculated one from the Materials Project"}, "ground_state": {"method": "r²SCAN", "program": "our DFT code", "energy_above_hull_meV_per_atom": 22, "magnetic_order": "none"}, "notes_on_the_results": {"notes": ["VASP then relaxed the perfect cell and three of the defect's structures in DD-RSH-CAM, on the same lattice. The perfect cell's atoms moved by up to 0.02 Å, which gained 0.05 eV, and the defect's structures were given the same moves beforehand. The valence-band top is the perfect cell's highest level, moved by r²SCAN's step from its k-point to the true top. The gap of 4.47 eV is DD-RSH-CAM's by our DFT code on r²SCAN's structure, plus the 0.05 eV by which relaxing widened it at the cell's k-point. DD-RSH-CAM's share of exact exchange falls from 100% at short range to 24% at long range, which is the inverse of the crystal's electronic permittivity, and is half way between at 0.3 Å.", "The study in r²SCAN has these doubts. No charge more negative than +2 was calculated. The defect may rearrange again to take more carriers, so which of those are stable isn't known. The hybrid started only from its structures, so a level beside a charge of +1 and 0 isn't settled here either.", "With r²SCAN, VASP also relaxed the states that are stable or nearly so in a larger supercell, of 175 atoms whose images lie 12.8 Å apart, and corrected them likewise. That changed their energies by −0.69 eV at +4, −0.45 eV at +3 and −0.11 eV at +2. DD-RSH-CAM wasn't run in that cell, and its energies at those charges are given the same changes. A still larger cell might move a level by up to as much again, either way.", "As the Fermi level rises through the gap, the defect's charge seems to go from +4 to +2, then +1, then 0. (+4/+2) lies 1.88 eV above the valence-band top and 2.59 eV below the conduction-band bottom. It takes more than one electron at once (negative U), and there the charge +3 lies 0.32 eV higher. (+2/+1) is shallow: no supercell had that charge, and a hydrogen-like model with a calculated band mass of 0.23 free-electron masses binds it by roughly 0.11 eV. (+1/0) is shallow: no supercell had that charge, and a hydrogen-like model with a calculated band mass of 0.23 free-electron masses binds it by roughly 0.029 eV. No negative state was found to be stable in the gap.", "Counting from the valence-band top, the study from r²SCAN's energies, in HSE06's gap of 3.0 eV, has (+4/+2) at 1.18 eV; (+2/+1) shallow, about 0.11 eV from the conduction-band bottom by a hydrogen-like model; (+1/0) shallow, about 0.029 eV from the conduction-band bottom by a hydrogen-like model. That puts (+4/+2) 1.83 eV below HSE06's conduction-band bottom. Not all of that study's levels are settled.", "At a charge of +4, it has 6 O at 2.00 to 2.09 Å. At a charge of +2, it has 4 O at 1.98 to 2.07 Å, and one In atom has moved 1.1 Å away from it.", "The defect's own relaxation in DD-RSH-CAM gained 0.20 eV at +4, 0.14 eV at +3 and 0.09 eV at +2.", "The following capture's numbers are only for information, and aren't settled, since one of its two states isn't counted as stable. At a charge of +4 the defect can capture an electron from the conduction-band bottom, which frees 2.27 eV. The atoms then move, by 3.3 amu^½ Å in mass-weighted distance, and give 1.58 eV to phonons, so the emission peaks at 0.69 eV. Of that relaxation, 0.24 eV is the correction for the cell's size, mostly for the ions' polarisation beyond it. The motion and its forces are only those within the cell. By the forces that set off that motion, the phonons' mean energy is 55 meV, and so the Huang–Rhys factor is 29. That makes the band 0.69 eV wide at half its height in the cold, and 0.78 eV at 300 K. The two states' parabolas cross 0.08 eV up, which is the classical barrier to capture without light. Any error in DD-RSH-CAM's gap passes into these energies. This capture is at the level (+4/+3), 2.20 eV above the valence-band top and 2.27 eV below the conduction-band bottom. That isn't among the levels above, since the state at a charge of +3 misses being stable by 0.32 eV where it comes nearest. In that state, with one unpaired electron and 57% of the atoms' spin on one Pt, it has 6 O at 2.03 to 2.46 Å and 3 Zn at 2.44 Å.", "Where Pt has a partly filled d or f shell, its levels are less sure, since its starting structures and spins come from semilocal functionals, and a hybrid too can misplace such a shell. No run was made at a charge of +1 and 0, so a deeper state there isn't ruled out. No run was made at a negative charge, since the search stops where PBEsol shows no level of the defect's own for more electrons, so such a state isn't ruled out. No search was made for a distortion that traps its electron on the host's atoms, and one so light is taken to stay free.", "This defect has no settled list of stable charges in HSE06 or DD-RSH-CAM, so the functionals aren't compared on those, or on whether it has donor or acceptor levels. The one level that can be compared is (+4/+2): r²SCAN, HSE06 and DD-RSH-CAM put it 39%, 33% and 42% of the way up their gaps, and differ by 9% of the gap. Levels that aren't settled in HSE06 or DD-RSH-CAM are left out of this comparison, and the functionals may differ more on those. These results aren't independent: each hybrid starts from r²SCAN's structures and spins and tries no other charge, and r²SCAN takes HSE06's band edges.", "Across a series of dopants between the atoms in this crystal, r²SCAN, HSE06 and DD-RSH-CAM agree on the trend of the levels that all three give as values. Among 9 dopants, 10 pairs of those levels have the same charges and lie at least 5% of the gap apart in some functional, and all three put 10 of these pairs in the same order. That leaves out any level that one of them doesn't settle, on which they may agree less. On whether a dopant can turn positive, negative, both or neither anywhere in the gap, they agree for 8 of the 9 whose stable charges all three give."]}, "run_times": {"this_property": ["Our DFT code, r²SCAN DFPT permittivity and Born charges with their ground state (7 atoms, 256 k-points, further k-points of its own for the field's response): 12 s on 16 vCPUs (AMD EPYC).", "Our DFT code, RPA@r²SCAN dielectric matrix at one q-point with its ground state (7 atoms, 16 k-points, 732 empty bands, 150 eV screening cutoff): 9 s on 4 vCPUs (AMD EPYC).", "Our DFT code, DD-RSH-CAM single point (7 atoms, 121 k-points): 15 s on 16 vCPUs (AMD EPYC).", "Our DFT code, DD-RSH-CAM's screened stand-in single point with band energies (7 atoms, 121 k-points, bands at 3 k-points): 36 s on 16 vCPUs (AMD EPYC).", "Our DFT code, r²SCAN single point (7 atoms, 121 k-points): 4 s on 4 vCPUs (AMD EPYC).", "Our DFT code, HSE06 single point with band energies (7 atoms, 121 k-points, bands at 3 k-points): 31 s on 16 vCPUs (AMD EPYC).", "Our DFT code, r²SCAN single point with band energies (7 atoms, 432 k-points, bands at 4 k-points): 5 s on 4 vCPUs (AMD EPYC).", "Our DFT code, r²SCAN DFPT Γ-point phonons, permittivity and Born charges with their ground state (7 atoms, 256 k-points, further k-points of its own for the field's response): 15 s on 16 vCPUs (AMD EPYC).", "pydefect, finite-size charge corrections, 34 runs: 2 to 4 s each on 4 vCPUs, summing to 95 s.", "Its runs, timed or not, include those on the perfect crystal, and the semilocal search for the defect's structures."]}}